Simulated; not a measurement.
{"formula": "BaLaAgS3", "space_group": "Pnma", "property": "band gap under pressure", "method": {"name": "r²SCAN+rVV10, from cells of slightly less and more volume with the shape and atoms relaxed, at 0 K", "program": "dft", "known_error": "In our tests of r²SCAN on nine mostly stiff crystals without moments, the gap's dE/d ln V was on average 1.0 eV from the measured one and its dE/dP 7 meV per GPa, though a soft crystal's error per GPa can be many times that."}, "notes": ["The remaining notes are on the crystal's structure and ground state.", "r²SCAN+rVV10 puts Cu's and Ag's filled d levels too high, so such a compound's gap is typically 0.6 to 1.1 eV too narrow, and can close."], "caution": "Some of these results are doubtful; see the notes after them.", "values": {"gap_slope_with_pressure_meV_per_GPa": -16.6, "gap_slope_with_log_volume_eV": 0.8, "least_direct_gap_slope_with_log_volume_eV": 0.8, "hydrostatic_bulk_modulus_GPa": 48.5}, "structure": {"cell": {"a": 10.778, "b": 4.237, "c": 13.64}, "sites": [["Ag", "4c", 0.2388, 0.25, 0.2227], ["Ba", "4c", 0.2713, 0.25, 0.4978], ["La", "4c", 0.0109, 0.25, 0.7407], ["S", "4c", 0.0466, 0.25, 0.1171], ["S", "4c", 0.2568, 0.25, 0.8298], ["S", "4c", 0.4208, 0.25, 0.1067]], "relaxed_in": "r²SCAN+rVV10", "starting_structure": "a calculated one from the Open Quantum Materials Database"}, "ground_state": {"method": "r²SCAN+rVV10", "program": "dft", "energy_above_hull_meV_per_atom": 0, "band_gap_eV": 2.14, "magnetic_order": "none"}, "notes_on_the_results": {"notes": ["With 2% less and more volume (steps of 0.02 in ln V), and the shape and atoms relaxed, the pressure changes by +1.02 and −0.93 GPa, which is a bulk modulus of 48.5 GPa. Each 1% of volume changes a by 0.38%, b by 0.21% and c by 0.41%.", "The r²SCAN+rVV10 gap changes by −19 meV when squeezed and by +13 meV when stretched, so dE/d ln V is 0.80 eV and dE/dP is −16.6 meV per GPa.", "The gap stays direct, so the least direct gap has nearly the same slope.", "A slope of under 1 eV in the volume is within the method's error, so even its sign is unsure.", "The remaining notes are on the crystal's structure and ground state.", "Learned potentials relaxed some other structures of this formula and put them higher, and DFT didn't calculate them, so one may still be lower."]}, "run_times": {"this_property": ["r²SCAN+rVV10 relaxation in a fixed cell, 6 runs (24 atoms, 72 k-points): from 22 s (3 steps) to 97 s (4 steps) on 16 vCPUs (Intel Xeon), summing to 5.8 min.", "r²SCAN+rVV10 single point with band energies, 3 runs (24 atoms, 20 k-points, bands at 24 k-points): 20 to 25 s each on 16 vCPUs (Intel Xeon), summing to 66 s.", "Together these used 1.8 vCPU-hours."]}}